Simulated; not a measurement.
{"formula": "Sr5Al2Sb6", "space_group": "Pnma", "property": "point defect", "of": {"defect": "Sr vacancy", "site": ["Sr", "8d", 0.1688, 0.0212, 0.4648]}, "method": {"name": "r²SCAN+rVV10 supercell at one k-point, searched from several starting structures in PBEsol, corrected for its size, and set against HSE06's band edges", "program": "VASP 6.6.1, with our DFT code for the band edges and the permittivity, and pydefect 0.10.1 for the correction"}, "notes": ["Two or more of the vacancy's holes can bond the anions around it in many ways, and the search began from few of those. In our tests on cations' vacancies a wider one lowered some states by over 1 eV, and changed the stable charges of 25 of 38, mostly by adding a positive one low in the gap. So at the charges that hold that many holes the energy may be too high, and a stable charge or a level may be missing or wrong. Whether a charge more positive than −1 is stable isn't known, since that turns on an energy that this method can't give.", "The remaining notes are on the crystal's structure and ground state.", "Without spin–orbit coupling, a narrow gap in r²SCAN+rVV10 of a compound of Sb, Te, Hg or Tl can be too wide as well as too narrow."], "caution": "Some of these results are doubtful; see the notes after them.", "structure": {"cell": {"a": 12.142, "b": 10.366, "c": 13.404}, "sites": [["Sr", "4c", 0.1618, 0.25, 0.1862], ["Sr", "8d", 0.0804, 0.0257, 0.763], ["Sr", "8d", 0.1688, 0.0212, 0.4648], ["Al", "4c", 0.3114, 0.25, 0.799], ["Al", "4c", 0.4216, 0.25, 0.5665], ["Sb", "4c", 0.1491, 0.25, 0.9359], ["Sb", "4c", 0.3549, 0.25, 0.3779], ["Sb", "4c", 0.4542, 0.25, 0.1213], ["Sb", "4c", 0.5018, 0.25, 0.9095], ["Sb", "8d", 0.1731, 0.5557, 0.1703]], "relaxed_in": "r²SCAN+rVV10", "starting_structure": "a calculated one from the Materials Project"}, "values": {"host_band_gap_eV": 1.29, "stable_charges": [-1, -2], "further_charges_may_be_stable": true, "transition_levels": [{"charges": "-1/-2", "above_valence_band_eV": null, "below_conduction_band_eV": null}], "formation_energy_with_fermi_level_at_valence_band_top_eV": {"-1": null, "-2": 2.12}, "formation_energy_with_fermi_level_in_mid_gap_eV": 0.83, "growth_for_these_energies": {"favours_the_defect": "most", "chemical_potentials_from_elements_at_0_K_eV": {"Sr": -2.34}, "in_equilibrium_with": ["solid AlSb from the Materials Project", "solid SrSb₂ from the Materials Project"]}, "opposite_growth": {"chemical_potentials_from_elements_at_0_K_eV": {"Sr": -2.19}, "in_equilibrium_with": ["solid Sr₃AlSb₃ from the Materials Project"], "adds_to_formation_energy_eV": 0.14}}, "ground_state": {"method": "r²SCAN+rVV10", "program": "our DFT code", "energy_above_hull_meV_per_atom": 0, "magnetic_order": "none"}, "notes_on_the_results": {"notes": ["Charges from +2 to −2 were calculated, in a supercell of 52 atoms whose images lie 10.4 Å apart. There, at one mean-value k-point, away from Γ, VASP relaxed eleven defect structures with PBEsol, and then, with r²SCAN+rVV10, the best at each charge that the defect held. A relaxation stops, often at its first step in the second functional, once it is predicted to gain under 4 meV more in the first or 8 meV in the second, and that gain is counted. One that runs out of steps may have up to 50 meV left. The size correction (after Kumagai and Oba) uses a static permittivity of 16 to 21 by axis. Of three sites it is on the one that is lowest at a charge of 0, by 0.07 and 0.09 eV in PBEsol. Its other charges were started only there, and on another site its levels may differ.", "Aligned by the mean electrostatic potential, HSE06's valence-band top lies 0.16 eV below r²SCAN+rVV10's, and its conduction-band bottom 0.08 eV above r²SCAN+rVV10's, whose gap is 1.05 eV with the supercell's settings. These values leave out spin–orbit coupling, which narrows the ground state's gap by 0.07 eV. Unless it is said below, a deep level stays put while those edges move, so its depth changes by that edge's shift.", "The level (−1/−2) isn't settled: at a charge of −1, its hole might trap itself in so polar a crystal, and no distortion that would trap it was calculated. It isn't known whether the defect can turn positive.", "At a charge of −2, its 8 nearest Sb (at first 3.38 to 4.03 Å away) move by up to 0.2 Å outwards, its 2 nearest Al (at first 3.59 to 4.11 Å away) move about 0.05 Å inwards, and its nearest Sr (at first 4.10 Å away) moves about 0.2 Å inwards.", "These further numbers aren't settled. With a calculated band mass of 0.49 free-electron masses, a hydrogen-like model would bind the hole at a charge of −1 by roughly 0.084 eV.", "These numbers aren't settled, and are only for information. With the Fermi level at the valence-band top, the formation energy came out at 2.02 eV or less at a charge of 0 and 2.04 eV or less at −1. A bound isn't a run's energy, but that of the next charge with a weakly bound carrier added.", "With the Fermi level less than 0.23 eV below the conduction-band bottom its energy is below zero, so it would form until it had pushed the Fermi level back.", "Another form of this crystal is 2 meV per atom lower, so this one may be unstable to a distortion that this supercell can't hold."], "on_the_method": {"known_error": "This sort of defect wasn't checked systematically, but donors' levels deeper than 0.1 eV were 0.4 eV from measured ones on average, and anion vacancies' 0.6 eV; formation energies were 0.5 eV off for Schottky and Frenkel pairs, nearly all in halides, and a like calculation of neutral oxygen vacancies was 0.8 eV off."}}, "run_times": {"this_property": ["Our DFT code, r²SCAN single point, 2 runs (52 atoms): 15 s (8 k-points) and 30 s (24 k-points) on 16 vCPUs (AMD EPYC).", "Our DFT code, r²SCAN single point with band energies, 4 runs (52 atoms): from 29 s (3×3×3 k-mesh, bands at 4 k-points) to 73 s (8 k-points, bands at 43 k-points) on 16 vCPUs (AMD EPYC), summing to 3.2 min.", "Our DFT code, HSE06 single point with band energies (52 atoms, 4 k-points, bands at 2 k-points): 38 min on 32 vCPUs (AMD EPYC).", "Our DFT code, r²SCAN DFPT Γ-point phonons, permittivity and Born charges with their ground state (52 atoms, 3×3×3 k-mesh, further k-points of its own for the field's response): 17 min on 16 vCPUs (AMD EPYC).", "pydefect, finite-size charge corrections, 8 runs: 2 to 3 s each on 4 vCPUs (AMD EPYC), summing to 22 s.", "Its runs, timed or not, include those on the perfect crystal, and any on an element, but not those behind its hull of competing phases."]}}